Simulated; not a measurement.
{"formula": "CaPdAs2", "space_group": "Cmcm", "property": "orbital make-up of the electronic states", "method": {"name": "r²SCAN, with Löwdin's projections of the states", "program": "our DFT code", "known_error": "In our tests on 61 crystals, our DFT code and VASP agreed within 0.05 eV on a centre and 1 point on a share nine times in ten, but another choice of orbitals often changes a share by 10 to 60% of itself, and typically moves a centre by 0.1 eV, or by 0.3 for an early metal's d and 0.7 for a metal's p."}, "notes": ["Our DFT code projects the states on free atoms' orbitals, made orthogonal by Löwdin's method, and our own script averages over energy, so counts and shares are approximate.", "A shell's centre is the mean energy of the middle 80% of its filled states, over all its element's atoms, and its marks are the means around their 10% and 90% points. Its count includes its share of the bonds, so a formally empty shell has one too.", "Energies are from the Fermi level, and states are counted down to −12 eV, or −17 for As 4s and As 4p. A shell may have gaps between its marks, so its centre is a mean and needn't be a level. Weight in a distant band can pull a mark far out, and the centre too.", "Densities of states are of both spins, and are converged to about 5%, except beside narrow peaks and in dips. Those at the Fermi level are averaged over about 0.1 eV, so beside a steep edge they take in its tail.", "The rest of the states lies in shells that aren't named, such as most elements' outer s, or in no orbital, as between the atoms. Most metals' empty p shells aren't projected on, so their neighbours' counts and shares take in part of that weight.", "The empty d shell of Ca is projected on for the shares, and not for the counts.", "The d shell of Ca is wide enough to take in part of the neighbours' states, so its weight at the Fermi level can be too high."], "structure": {"cell": {"a": 3.974, "b": 11.615, "c": 7.318}, "sites": [["Ca", "4c", 0, 0.1508, 0.25], ["Pd", "4c", 0, 0.8853, 0.25], ["As", "8f", 0, 0.3976, 0.0409]], "relaxed_in": "r²SCAN", "starting_structure": "a calculated one from the Alexandria database"}, "values": {"filled_shells": {"Pd 4d": {"electrons_per_atom": 9.2, "centre_eV": -3.69, "lower_mark_eV": -5.4, "upper_mark_eV": -2.4}, "As 4s": {"electrons_per_atom": 1.7, "centre_eV": -11.54, "lower_mark_eV": -13.4, "upper_mark_eV": -6.6}, "As 4p": {"electrons_per_atom": 3.8, "centre_eV": -3.66, "lower_mark_eV": -6.5, "upper_mark_eV": -1.3}}, "states_at_the_fermi_level_per_eV_per_atom": 0.17, "mean_states_per_eV_per_atom_in_ranges_from_the_fermi_level": {"−1.5 to 0 eV": 0.24, "−0.3 to 0 eV": 0.13, "0 to 0.3 eV": 0.2, "0 to 1.5 eV": 0.46}, "shares_at_the_fermi_level_percent": {"As 4p": 49, "Ca 3d": 16, "Pd 4d": 10, "As 4s": 9, "the rest": 15}, "states_at_the_fermi_level_per_eV_per_atom_of_its_element": {"Ca 3d": 0.11, "Pd 4d": 0.07, "As 4s": 0.031, "As 4p": 0.16}}, "ground_state": {"method": "r²SCAN", "program": "our DFT code", "energy_above_hull_meV_per_atom": 62, "magnetic_order": "none"}, "notes_on_the_results": {"notes": ["Within 1.5 eV of the Fermi level the density of states, per eV and atom and averaged over about 0.1 eV, is highest (0.72) at +1.20 eV. Within 1.5 eV of the Fermi level it is lowest (0.11) at −0.55 eV."]}, "run_times": {"this_property": ["Our DFT code, r²SCAN single point with density of states, 2 runs (8 atoms, 500 k-points, 2,916-point k-mesh for the density of states): 16 to 21 s each on 16 vCPUs (AMD EPYC).", "Of these, the runs added for the analysis of the shells (methods run: r²SCAN) used 4.3 vCPU-minutes.", "Of these, the runs added for the analysis of the Fermi level (methods run: r²SCAN) used 5.6 vCPU-minutes.", "A calculation may also rest on runs that weren't added for it."]}}